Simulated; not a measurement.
{"formula": "Mg6GeO8", "space_group": "Fm-3m", "property": "effective masses", "method": {"name": "r²SCAN without spin–orbit coupling or phonons, as the bare bands' conductivity masses, averaged over each edge's carriers at 300 K", "program": "The DFT code and BoltzTraP2 26.3.1"}, "notes": ["The distance to the next band is the least at one k-point, among the states within 0.1 eV of the edge.", "The remaining notes are on the crystal's structure and ground state.", "The gap in r²SCAN is typically 20 to 30% too narrow, by our tests."], "caution": "Some of these results are doubtful; see the notes after them.", "structure": {"cell": {"a": 8.387}, "sites": [["Mg", "24d", 0, 0.25, 0.25], ["Ge", "4a", 0, 0, 0], ["O", "8c", 0.25, 0.25, 0.25], ["O", "24e", 0.2274, 0, 0]], "relaxed_in": "r²SCAN", "starting_structure": "a calculated one from the Alexandria database"}, "values": {"electron_mass_mₑ": 0.38, "electron_density_of_states_mass_mₑ": 0.38, "effective_density_of_conduction_states_at_300_K_per_cm3": 5.8e+18, "conduction_bottom_at": "Γ", "distance_to_the_next_conduction_band_eV": 2.98, "hole_mass_mₑ": 3.3, "hole_density_of_states_mass_mₑ": 12, "effective_density_of_valence_states_at_300_K_per_cm3": 1.1e+21, "valence_top_at": "Γ", "distance_to_the_next_valence_band_eV": 0.0}, "ground_state": {"method": "r²SCAN", "program": "dft", "energy_above_hull_meV_per_atom": 11, "magnetic_order": "none"}, "notes_on_the_results": {"notes": ["Three bands meet at the valence top."], "on_the_method": {"known_error": "We have no test on bands as narrow as its holes', whose masses depend strongly on the functional, and whose real carriers often hop as small polarons, while in our tests the electrons' masses of 12 semiconductors were 8% off HSE06's."}}, "run_times": {"this_property": ["r²SCAN single point with band energies, 3 runs (15 atoms, 4×4×4 k-mesh): from 2 s (bands at 1 k-point) to 4 s (bands at 20 k-points) on 4 vCPUs (AMD EPYC), summing to 9 s.", "r²SCAN single point with band energies, 4 runs (15 atoms, 4×4×4 k-mesh): from 4 s (bands at 108 k-points) to 8 s (bands at 320 k-points) on 16 vCPUs (AMD EPYC), summing to 27 s.", "BoltzTraP2, band interpolation and Boltzmann transport (15 atoms, 9 bands, 340 irreducible k-points): 20 s on 4 vCPUs (AMD EPYC).", "Together these used 9.1 vCPU-minutes."]}}